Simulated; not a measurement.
{"formula": "Cs2YGaCl6", "space_group": "P2_1/c", "property": "Bader charges", "method": {"name": "r²SCAN+rVV10, with Bader's analysis of the density", "program": "our DFT code", "known_error": "In our tests on over 100 crystals, our DFT code's and VASP's mean charges of an element differed by 0.01 e in the median, and by about 0.3 e at most, in perchlorates, where our DFT code's match a calculation with all the electrons."}, "notes": ["A Bader charge is not an oxidation state: in a salt it's usually smaller, and in an alloy it also counts how the atoms share the space.", "Our own script averages the atoms' charges, and gives any maximum of the density on a bond between two like atoms of a non-metal or metalloid to those atoms.", "The remaining notes are on the crystal's structure and ground state.", "The gap of a halide in r²SCAN+rVV10 is typically 25 to 35% too narrow, by our tests."], "values": {"mean_charges_e": {"Cs": 0.89, "Y": 2.16, "Ga": 0.77, "Cl": -0.78}, "mean_basin_volumes_Å3": {"Cs": 40.1, "Y": 13.7, "Ga": 21.7, "Cl": 34.9}}, "structure": {"cell": {"a": 7.736, "b": 7.664, "c": 13.377, "beta": 124.92}, "sites": [["Cs", "4e", 0.2564, 0.0299, 0.7511], ["Y", "2a", 0, 0, 0], ["Ga", "2d", 0.5, 0, 0.5], ["Cl", "4e", 0.1902, -0.0031, 0.2375], ["Cl", "4e", 0.221, 0.7256, 0.0198], ["Cl", "4e", 0.2963, 0.2043, 0.0266]], "relaxed_in": "r²SCAN+rVV10", "starting_structure": "a calculated one from the Alexandria database"}, "ground_state": {"method": "r²SCAN+rVV10", "program": "our DFT code", "energy_above_hull_meV_per_atom": 62, "magnetic_order": "none"}, "run_times": {"this_property": ["Our DFT code, r²SCAN+rVV10 single point with Bader charges (20 atoms, 75 k-points): 16 s on 16 vCPUs (Intel Xeon)."]}}